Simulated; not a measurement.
{"step": "Mo(NH2)(PF3)3* → Mo(PF3)3* + NH2*", "face": "β-Mo₂N(001)", "about": "Part of a network of reactions for the thermal atomic layer deposition of Mo2N on itself. The slab was cut from the crystal at rev-vdW-DF2's lattice (a = 4.244, c = 7.987 Å), and is 10.3 Å thick, with its lowest 67% of atoms held and Mo and N outermost. In rev-vdW-DF2 it had the lowest surface energy of 12 endings with the film's own formula, of 8 low-index faces that aren't polar, each in its smallest cell. In rev-vdW-DF2's tests of this slab with Cl, CO and an adatom, a finer k-mesh than the energies' moved an energy of adsorption by up to 0.03 eV (1.3%), a wider cell (where the site was the same) by 0.01 eV (0.4%), and more held layers by 0.01 eV (0.6%), where the percentages are of those energies' mean size. In rev-vdW-DF2 3.5% of the bulk crystal's phonon modes are imaginary, down to 125i cm⁻¹, so it may distort, though this slab didn't. By that functional's static energies this ending would take up more N wherever the film is stable, so a lone fragment here binds to a face that would probably be partly covered. Vibrations are taken on a rigid slab, so by the reduced mass the stretch of a bond to one of its N, other than H's, can be a quarter or more too low. The film is taken to be this form of the crystal, though it may grow in another, or be amorphous.", "method": "Plane-wave PAW DFT in our DFT code. rev-vdW-DF2 made the structures and vibrations, from starts that learned potentials proposed, and r²SCAN+rVV10, optB88-vdW and RPBE are single points on those structures. optB88-vdW is close kin to rev-vdW-DF2, so their agreement shows little, and RPBE has no dispersion, so it binds large fragments too weakly. A star marks what is adsorbed. Each fragment is alone in its cell on a clean face, where a film that grows is crowded and rough. Energies are electronic, with no zero-point energy unless they say so. The slab is Mo108N54, with its lowest 108 atoms held, in a cell of 1.62 nm² by 27.5 Å, with a dipole correction. Its k-mesh is 2×2 shifted for structures and 2×2 shifted for energies, which are extrapolated from a Gaussian smearing of 0.2 eV. Each energy had a search for lower electronic states. rev-vdW-DF2's also tested for a magnet, and the other methods have spin only where it found one. Wavenumbers are with the slab held still, so by the reduced mass the stretch of a bond to one of its atoms is too low, by up to about half where that atom is much the lighter. Reactants and products are each at their lowest found, and apart, from runs that aren't among those timed here. Atoms count as bonded within 1.22 times the sum of their covalent radii plus 0.1 Å, and hollows of different stacking aren't told apart.", "search": "The learned potential PET-MAD began 18 scans and 40 guesses with the bonds half made, and refined the lowest, which it also tried at 24 other places. Another learned potential climbed from 32 copies of the lowest tops. DFT tried 3 of the lowest paths, and a lower one may exist. Moves between sites and conformers are taken to be faster than the step. One calculator jumped between all these structures, which is the likely cause of any warning on its trajectory's energy.", "known_errors": ["Against 15 barriers of small molecules on Ru, Rh, Ir and NiAl, derived from measurements (three are those of functionals that match molecular beams, one of them RPBE), the mean absolute error was 0.41 eV (46% of the mean size) in rev-vdW-DF2, 0.50 (55%) in r²SCAN+rVV10, 0.35 (39%) in optB88-vdW and 0.16 (18%) in RPBE. On average rev-vdW-DF2 put the 7 from the gas 0.56 eV (77%) too low, the 5 splittings on the surface 0.29 eV (31%) too low and the 3 recombinations 0.28 eV (22%) too high. In rev-vdW-DF2, 29 differences between them of over 0.2 eV (0.87 on average) were 58% off, and 86% had the right sign. So rev-vdW-DF2 missed our pass mark (0.2 eV and 25%, with differences under 50% off and 85% right in sign). RPBE met it. Trends between faces are barely tested. No measured case had a halogen, a precursor or a large ligand, or was on Mo or a silicide.", "In all 26 whole reactions that were checked against tabulated enthalpies (of metal halides, carbonyls and RuO₄), all four methods put the way from the gaseous precursor to the film too far uphill, by a mean 1.6 to 1.9 eV a molecule (47% to 57% of the mean size). Their spread doesn't show this error, and how it's shared among the steps is unknown.", "A random 162 steps were searched again on PET-MAD alone, about three times as hard and from another seed. In rev-vdW-DF2 its top was over 0.1 eV lower (about 14% of a typical barrier) in 24, and that much higher in 11. Only 10 of the lower ones were converged saddles that lead to the products, and those were at most 0.5 eV lower.", "As a test of the program alone, VASP made r²SCAN+rVV10 single points on the same structures for 1099 steps of smaller fragments without spin. Its barriers differed from our DFT code's by a mean 0.004 eV (0.6% of their mean size), and by at most 0.03."], "outcome": "The top is a saddle that was converged on DFT's forces, with a negative curvature along its mode. DFT relaxations from its two sides gave the structures before and after it. Those could stop at 0.05 eV/Å, so either may be a shelf and no true minimum.", "top_above_the_reactants_eV": {"rev-vdW-DF2": 1.04, "r²SCAN+rVV10": 1.03, "optB88-vdW": 1.02, "RPBE": 0.85, "range": "0.19 eV, 19% of their mean size (0.02 eV without RPBE)"}, "reaction_energy_eV": {"rev-vdW-DF2": 0.65, "r²SCAN+rVV10": 0.64, "optB88-vdW": 0.63, "RPBE": 0.36, "range": "0.29 eV, 51% of their mean size (0.02 eV without RPBE)", "signs": "agree"}, "rates": {"about": "By transition-state theory, at kT/h over the highest in free energy of the top and the two sides, with no tunnelling, diffusion or count of equivalent paths. Where two fragments meet, a constant is per site, and is to be multiplied by both coverages. The adsorbate's atoms vibrate harmonically on a rigid slab, with imaginary modes and those under 50 cm⁻¹ raised to that, which understates the entropy of what is loosely bound.", "°C": [200, 300, 400], "forward": {"rev-vdW-DF2_zero_point_change_to_the_top_eV": -0.04, "rev-vdW-DF2_prefactor_over_the_top_at_300_°C_per_s": "1.6e+13", "log10_rate_constant_per_s": {"rev-vdW-DF2": [2.5, 4.4, 5.8], "r²SCAN+rVV10": [2.6, 4.5, 5.8], "optB88-vdW": [2.7, 4.6, 5.9], "RPBE": [4.6, 6.1, 7.2], "range": [2.1, 1.7, 1.4], "range_without_RPBE": [0.2, 0.2, 0.1]}}, "backward": {"rev-vdW-DF2_zero_point_change_to_the_top_eV": -0.03, "rev-vdW-DF2_prefactor_over_the_top_at_300_°C_per_s": "5.1e+12", "log10_rate_constant_per_s": {"rev-vdW-DF2": [8.9, 9.6, 10.1], "r²SCAN+rVV10": [8.8, 9.5, 10.0], "optB88-vdW": [8.9, 9.6, 10.1], "RPBE": [7.8, 8.7, 9.3], "range": [1.1, 0.9, 0.8], "range_without_RPBE": [0.1, 0.1, 0.1]}}}, "in_rev-vdW-DF2": {"apart": {"Mo(NH2)(PF3)3*": "Mo to 4 Mo; F to 1 Mo (×2); P to 1 Mo; N to 1 Mo", "Mo(PF3)3*": "Mo to 4 Mo and 1 N; P to 1 Mo; F to 1 Mo", "NH2*": "N to 2 Mo"}, "along_the_path": {"before": {"eV_against_the_top_on_the_structures_mesh": -1.04, "parting_Mo1–N14_Å": 2.21, "bonded": "Mo to 4 Mo; F to 1 Mo (×2); P to 1 Mo; N to 1 Mo"}, "top": {"eV_against_the_top_on_the_structures_mesh": 0.0, "parting_Mo1–N14_Å": 3.27, "bonded": "Mo to 4 Mo; P to 1 Mo; F to 1 Mo; N to 1 Mo"}, "after": {"eV_against_the_top_on_the_structures_mesh": -0.47, "parting_Mo1–N14_Å": 3.94, "bonded": "Mo to 4 Mo; P to 1 Mo; N to 2 Mo"}}, "at_the_top": {"bonds_to_the_slab_Å": {"Mo1–Mo(s)": [2.63, 2.82, 2.83, 3.16], "P11–Mo(s)": [2.88], "F13–Mo(s)": [2.54], "N14–Mo(s)": [2.04]}, "own_bonds_Å": {"Mo1–P3": 2.32, "F2–P3": 1.6, "P3–F4": 1.6, "P3–F5": 1.59, "Mo1–P7": 2.31, "F6–P7": 1.61, "P7–F8": 1.59, "P7–F9": 1.6, "Mo1–P11": 2.27, "F10–P11": 1.65, "P11–F12": 1.59, "P11–F13": 1.69}, "bader_charge_e": -1.16, "bader_charges_e": {"Mo1": 0.44, "F2": -0.82, "P3": 2.1, "F4": -0.81, "F5": -0.79, "F6": -0.81, "P7": 2.07, "F8": -0.79, "F9": -0.81, "F10": -0.81, "P11": 1.85, "F12": -0.79, "F13": -0.8, "N14": -1.15}, "work_function_eV": {"clean": 4.16, "with_it": 4.97}, "d_band_centre_of_the_bonded_atoms_when_clean_eV": -0.32, "largest_move_of_a_slab_atom_Å": 0.18, "wavenumbers_cm-1": "195i 30 36 40 44 50 54 67 81 93 96 106 113 179 190 192 200 214 217 231 274 294 303 316 328 337 351 361 365 477 480 486 488 533 535 583 621 670 724 745 748 758 772 775 830 1495 3366 3465", "structure_Å": "Mo1 0.00 0.00 1.64; F2 0.26 3.16 2.95; P3 -0.49 1.75 3.08; F4 -1.98 2.33 3.17; F5 -0.28 1.62 4.65; F6 -1.59 -2.64 3.16; P7 -0.20 -1.82 3.04; F8 0.02 -1.69 4.62; F9 0.75 -3.10 2.88; F10 3.25 -1.07 2.25; P11 2.12 0.12 2.45; F12 2.43 0.25 4.01; F13 3.24 1.33 2.10; N14 -3.25 -0.39 1.65; H15 -3.61 0.34 2.28; H16 -3.01 -1.22 2.20; Mo(s) -2.54 -0.03 -0.23; Mo(s) 1.68 0.02 -0.39; Mo(s) -0.38 -2.07 -0.24; Mo(s) -0.48 2.08 -0.22; Mo(s) 3.85 2.12 -0.24"}}, "notes": ["Whatever has over nine atoms other than H is in a wider cell than the rest. Each energy is taken against its own cell's clean slab."], "run_times": ["a search for a fragment's poses with the learned potential PET-MAD (178 atoms): 2,503 s on 16 vCPUs (Intel Xeon).", "a search for a step's saddles with the learned potential PET-MAD (178 atoms): 3,881 s on 16 vCPUs (Intel Xeon).", "rev-vdW-DF2 search for a saddle and its ends in our DFT code, with the learned potential PET-MAD choosing the steps (178 atoms): 12,244 s on 16 vCPUs (Intel Xeon).", "rev-vdW-DF2 relaxation of a slab in our DFT code (162 atoms): 446 s on 16 vCPUs (Intel Xeon).", "rev-vdW-DF2 single point on a slab in our DFT code, with a search for lower electronic states, 3 runs (162 to 178 atoms): 73 to 807 s each on 16 vCPUs (AMD EPYC, Intel Xeon).", "r²SCAN+rVV10 single point on a slab in our DFT code, with a search for lower electronic states, 2 runs (162 to 178 atoms): 229 to 1,016 s each on 16 vCPUs (AMD EPYC, Intel Xeon).", "optB88-vdW single point on a slab in our DFT code, with a search for lower electronic states, 2 runs (162 to 178 atoms): 88 to 121 s each on 16 vCPUs (AMD EPYC, Intel Xeon).", "RPBE single point on a slab in our DFT code, with a search for lower electronic states, 2 runs (162 to 178 atoms): 68 to 97 s each on 16 vCPUs (AMD EPYC, Intel Xeon).", "searches for saddles and their ends with a learned potential, and not DFT (178 atoms): 26 s on one shared H100.", "rev-vdW-DF2 force constants of an adsorbate by finite differences in our DFT code, 3 runs (178 atoms): 1,823 to 3,333 s each on 16 vCPUs (Intel Xeon)."]}